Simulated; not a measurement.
{"formula": "K3NbSe4", "space_group": "Pnma", "property": "band gap under pressure", "method": {"name": "r²SCAN+rVV10, from cells of slightly less and more volume with the shape and atoms relaxed, at 0 K", "program": "dft", "known_error": "In our tests of r²SCAN on nine mostly stiff crystals without moments, the gap's dE/d ln V was on average 1.0 eV from the measured one and its dE/dP 7 meV per GPa, though a soft crystal's error per GPa can be many times that."}, "notes": ["The remaining notes are on the crystal's structure and ground state.", "The gap in r²SCAN+rVV10 is typically 20 to 30% too narrow, by our tests."], "caution": "Some of these results are doubtful; see the notes after them.", "structure": {"cell": {"a": 9.597, "b": 11.005, "c": 9.659}, "sites": [["K", "4c", 0.1298, 0.25, 0.0886], ["K", "8d", 0.0562, 0.5457, 0.2923], ["Nb", "4c", 0.2122, 0.25, 0.5156], ["Se", "4c", 0.19, 0.25, 0.7624], ["Se", "4c", 0.4824, 0.25, 0.0848], ["Se", "8d", 0.1657, 0.5698, 0.9479]], "relaxed_in": "r²SCAN+rVV10", "starting_structure": "a calculated one from the Materials Project"}, "values": {"gap_slope_with_pressure_meV_per_GPa": -25.0, "gap_slope_with_log_volume_eV": 0.47, "least_direct_gap_slope_with_log_volume_eV": 0.47, "hydrostatic_bulk_modulus_GPa": 18.9}, "ground_state": {"method": "r²SCAN+rVV10", "program": "dft", "energy_above_hull_meV_per_atom": 0, "band_gap_eV": 2.13, "magnetic_order": "none"}, "notes_on_the_results": {"notes": ["With 2% less and more volume (steps of 0.02 in ln V), and the shape and atoms relaxed, the pressure changes by +0.40 and −0.36 GPa, which is a bulk modulus of 18.9 GPa. Each 1% of volume changes a by 0.25%, b by 0.39% and c by 0.36%.", "The r²SCAN+rVV10 gap changes by −9 meV when squeezed and by +9 meV when stretched, so dE/d ln V is 0.47 eV and dE/dP is −25.0 meV per GPa.", "The gap stays direct, so the least direct gap has nearly the same slope.", "A slope of under 1 eV in the volume is within the method's error, so even its sign is unsure."]}, "run_times": {"this_property": ["r²SCAN+rVV10 relaxation in a fixed cell, 6 runs (32 atoms, 36 k-points): from 22 s (1 step) to 97 s (5 steps) on 16 vCPUs (Intel Xeon), summing to 5.3 min.", "r²SCAN+rVV10 single point with band energies, 3 runs (32 atoms, bands at 64 k-points): from 26 s to 63 s (both of those: 8 k-points) on 16 vCPUs, summing to 2.5 min.", "Together these used 2.1 vCPU-hours."]}}